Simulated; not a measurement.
{"material": "amorphous Si₀.₆Be₀.₄O₁.₆ on GaN", "family": "amorphous insulators on GaN and silicon carbide", "design": {"channel": "GaN", "host": "Si", "guest": "Be", "share": 0.4, "nitrogen": 0}, "what": "one cell of amorphous Si₀.₆Be₀.₄O₁.₆", "formula": "Be19O77Si29", "method": "Quenched from the melt with the learned potential PET-MAD, which also gave the vibrations, and relaxed with its cell in r²SCAN (our DFT code). The gap with vibrations is from one snapshot, so its difference from the gap at rest is noisy. A gap is at Γ. It passes over one filled level for every 20 anions, and up to as many empty ones that are spread over fewer than ten atoms. The optical permittivity is from r²SCAN in VASP.", "check_against_measurements": {"summary": "Barriers for holes were compared with 18 photoemission values from three groups, mostly of simple oxides on GaN. A change of insulator within one group's values was 0.63 eV off, against 1.03 eV for predicting no change, but among the metal oxides alone it was hardly better than predicting no change. Barriers for electrons failed the same check (1.6 eV off, no better than no change), and oxynitrides, the interface's own dipole and the other properties are unchecked.", "properties": {"barrier for holes": {"bar": "missed, with an error in a change of 0.63 eV, where 0.5 was allowed and predicting no change gives 1.03", "least_change_taken_as_resolved": "0.65 eV"}}, "failed": {"barrier for electrons": "an error in a change of 1.63 eV, against a bar of 0.50 and 1.60 for predicting no change"}}, "known_limit": "Against 12 measured cases on GaN and SiC, ten of this method's conduction edges were within about 0.8 eV, as often high as low. MgO's was about 3 eV too low, and that of an oxide of Al and Ti 1.5 eV too high. So a change in the barrier for electrons between insulators was no better than predicting none.", "caveats": ["By our own rule, a cell is partly crystallised if its cations' strongest Bragg peak is over half a perfect crystal's. Glassy ones have 0.15 to 0.4 of it, and some lie between.", "The hybrid's gaps of these glasses can miss those of real films by about 2 eV either way. Silica's is 9.9 eV against a measured 8.9 (Afanas'ev and Stesmans, 2000), and MgO's barriers on GaN are 2.3 eV for holes and 0.1 for electrons, against a measured 1.2 and 2.8 (Supardan and colleagues, 2019)."], "quench_ps": 13.8, "partly_crystallised": false, "density_g_cm3": 2.287, "optical_permittivity_zz": 2.242, "gap_ev": {"r2scan": 5.749, "hse06": 6.872, "dielectric_dependent_pbe0": 9.65, "dielectric_dependent_pbe0_with_vibrations": 9.309}, "cations": {"Be": {"anions_around": 3.579, "median_bond_angstrom": 1.609}, "Si": {"anions_around": 4.069, "median_bond_angstrom": 1.621}}, "largest_force_left_ev_angstrom": 0.038, "structure_from_learned_potential": {"lattice_angstrom": [[11.76, 0.0, 0.0], [0.0, 11.76, 0.0], [0.0, 0.0, 11.76]], "sites_fractional": [["Be", 0.3834, 0.9654, 0.0329], ["O", 0.5779, 0.4966, 0.4358], ["O", 0.7126, 0.3493, 0.0469], ["O", 0.1075, 0.6685, 0.4622], ["Si", 0.2603, 0.5078, 0.7277], ["O", 0.5179, 0.9708, 0.2846], ["O", 0.9482, 0.6219, 0.6064], ["Be", 0.8887, 0.6072, 0.9085], ["O", 0.5812, 0.6522, 0.6161], ["Si", 0.1212, 0.1043, 0.5784], ["Si", 0.7355, 0.7963, 0.8402], ["O", 0.7581, 0.5123, 0.5766], ["O", 0.2916, 0.3745, 0.6982], ["Be", 0.6267, 0.5366, 0.5705], ["O", 0.515, 0.4183, 0.1201], ["Si", 0.268, 0.0786, 0.1523], ["O", 0.3012, 0.2057, 0.8455], ["O", 0.4341, 0.8758, 0.9492], ["O", 0.3329, 0.3482, 0.0179], ["O", 0.75, 0.1516, 0.9389], ["O", 0.7377, 0.6208, 0.329], ["Si", 0.2531, 0.4492, 0.3428], ["O", 0.3036, 0.928, 0.3423], ["Si", 0.5492, 0.8128, 0.9975], ["O", 0.9706, 0.28, 0.7748], ["Be", 0.7857, 0.2629, 0.99], ["O", 0.9339, 0.5472, 0.0185], ["O", 0.9646, 0.8439, 0.1168], ["Si", 0.2478, 0.2556, 0.9628], ["O", 0.2197, 0.5727, 0.2906], ["Be", 0.0449, 0.1268, 0.2484], ["Si", 0.6278, 0.5423, 0.314], ["O", 0.8899, 0.801, 0.3268], ["Be", 0.113, 0.6337, 0.3426], ["Si", 0.7619, 0.7566, 0.3623], ["O", 0.5151, 0.606, 0.2677], ["Si", 0.1235, 0.8035, 0.7982], ["Si", 0.868, 0.5291, 0.6638], ["O", 0.6761, 0.4227, 0.2566], ["O", 0.6765, 0.817, 0.271], ["Si", 0.747, 0.1877, 0.5081], ["Si", 0.0107, 0.3734, 0.3018], ["Si", 0.3805, 0.415, 0.1254], ["O", 0.1011, 0.7689, 0.6676], ["O", 0.0278, 0.656, 0.2363], ["Be", 0.0241, 0.5684, 0.1233], ["O", 0.0758, 0.0289, 0.6874], ["Be", 0.8292, 0.4162, 0.4945], ["O", 0.5099, 0.4595, 0.6179], ["Si", 0.625, 0.3373, 0.1478], ["O", 0.9187, 0.4022, 0.6051], ["O", 0.8051, 0.1042, 0.4135], ["O", 0.3075, 0.6951, 0.9532], ["O", 0.8593, 0.5394, 0.7975], ["O", 0.0054, 0.4358, 0.1754], ["O", 0.3666, 0.1222, 0.2538], ["Si", 0.9999, 0.792, 0.2428], ["O", 0.4407, 0.2004, 0.6642], ["Be", 0.9363, 0.4211, 0.0578], ["O", 0.519, 0.7099, 0.0815], ["O", 0.7066, 0.9318, 0.8632], ["O", 0.1506, 0.593, 0.0704], ["Be", 0.2413, 0.6183, 0.1663], ["O", 0.8492, 0.7489, 0.9157], ["Be", 0.3303, 0.8051, 0.8944], ["O", 0.1591, 0.0662, 0.2431], ["Si", 0.3148, 0.239, 0.7109], ["Be", 0.7801, 0.3447, 0.3243], ["O", 0.127, 0.405, 0.3752], ["O", 0.7417, 0.3163, 0.4552], ["O", 0.3446, 0.4631, 0.4461], ["O", 0.6029, 0.9095, 0.0813], ["O", 0.0159, 0.2407, 0.2882], ["O", 0.0433, 0.117, 0.9017], ["O", 0.3566, 0.5526, 0.121], ["O", 0.2819, 0.9403, 0.119], ["O", 0.1345, 0.0316, 0.4668], ["O", 0.3624, 0.5958, 0.7119], ["O", 0.0317, 0.2108, 0.5641], ["O", 0.7901, 0.2441, 0.2406], ["O", 0.7245, 0.0283, 0.2158], ["Si", 0.4689, 0.4229, 0.4923], ["Si", 0.0131, 0.2529, 0.9015], ["O", 0.5674, 0.2196, 0.1831], ["Si", 0.1959, 0.6197, 0.9406], ["Si", 0.4047, 0.0203, 0.3457], ["Si", 0.9385, 0.2692, 0.6437], ["O", 0.234, 0.1667, 0.6278], ["O", 0.6237, 0.1405, 0.5444], ["O", 0.8753, 0.0402, 0.7863], ["Si", 0.082, 0.6526, 0.5933], ["Si", 0.6301, 0.9309, 0.2151], ["O", 0.245, 0.8595, 0.8172], ["O", 0.6214, 0.7468, 0.9027], ["O", 0.0942, 0.6933, 0.8789], ["O", 0.3228, 0.7354, 0.2004], ["O", 0.154, 0.5473, 0.6485], ["O", 0.4065, 0.0886, 0.0606], ["O", 0.1196, 0.8521, 0.2826], ["O", 0.4787, 0.2901, 0.4634], ["O", 0.2108, 0.1677, 0.063], ["Be", 0.6819, 0.7397, 0.6045], ["Be", 0.1681, 0.974, 0.3538], ["O", 0.871, 0.9704, 0.9976], ["O", 0.9183, 0.3023, 0.9908], ["Si", 0.4912, 0.1744, 0.5388], ["O", 0.9309, 0.0575, 0.2183], ["Be", 0.9265, 0.8445, 0.9755], ["O", 0.8206, 0.2016, 0.6231], ["Be", 0.4689, 0.1467, 0.1578], ["Be", 0.4781, 0.5872, 0.6631], ["Si", 0.4344, 0.6594, 0.1705], ["Be", 0.2608, 0.8545, 0.2296], ["O", 0.7276, 0.7776, 0.489], ["O", 0.8949, 0.4156, 0.3694], ["O", 0.3166, 0.3761, 0.2422], ["O", 0.1284, 0.318, 0.933], ["O", 0.7485, 0.7655, 0.712], ["Be", 0.9149, 0.9692, 0.1203], ["O", 0.0273, 0.893, 0.8569], ["Si", 0.009, 0.0231, 0.805], ["O", 0.4271, 0.0731, 0.4696], ["Si", 0.8131, 0.1152, 0.275], ["Si", 0.7926, 0.0324, 0.8976], ["O", 0.2188, 0.5104, 0.8606]]}, "structure_after_r2scan": {"lattice_angstrom": [[11.789, -0.05, 0.007], [-0.05, 11.963, -0.874], [0.007, -0.874, 11.481]], "sites_fractional": [["Be", 0.3734, 0.9122, 0.9694], ["O", 0.5685, 0.5109, 0.4401], ["O", 0.6997, 0.3088, 0.0384], ["O", 0.0944, 0.6726, 0.4829], ["Si", 0.2521, 0.5271, 0.7434], ["O", 0.4945, 0.971, 0.2521], ["O", 0.9701, 0.6345, 0.6609], ["Be", 0.884, 0.589, 0.9281], ["O", 0.5759, 0.6694, 0.6466], ["Si", 0.0995, 0.1451, 0.5392], ["Si", 0.7738, 0.7595, 0.862], ["O", 0.7534, 0.5422, 0.5742], ["O", 0.2899, 0.3959, 0.7317], ["Be", 0.6202, 0.5539, 0.5781], ["O", 0.5058, 0.4007, 0.1174], ["Si", 0.2539, 0.0437, 0.1057], ["O", 0.2742, 0.199, 0.8155], ["O", 0.4706, 0.8146, 0.9342], ["O", 0.3331, 0.3035, 0.0199], ["O", 0.8046, 0.1108, 0.9584], ["O", 0.7193, 0.626, 0.3269], ["Si", 0.243, 0.4675, 0.3478], ["O", 0.2869, 0.9369, 0.317], ["Si", 0.5714, 0.7614, 0.0008], ["O", 0.9866, 0.3384, 0.7742], ["Be", 0.7981, 0.2344, 0.9992], ["O", 0.9285, 0.5427, 0.0355], ["O", 0.98, 0.8348, 0.1399], ["Si", 0.2321, 0.2308, 0.9505], ["O", 0.2123, 0.5846, 0.2972], ["Be", 0.0517, 0.1266, 0.2756], ["Si", 0.6183, 0.5355, 0.3122], ["O", 0.8526, 0.8094, 0.3308], ["Be", 0.1023, 0.6479, 0.3559], ["Si", 0.7357, 0.7626, 0.3808], ["O", 0.5062, 0.5903, 0.2637], ["Si", 0.1676, 0.8363, 0.8195], ["Si", 0.8518, 0.5715, 0.6827], ["O", 0.665, 0.4077, 0.2566], ["O", 0.6347, 0.8286, 0.3221], ["Si", 0.7404, 0.2149, 0.518], ["Si", 0.0101, 0.3781, 0.2988], ["Si", 0.371, 0.3975, 0.1239], ["O", 0.1531, 0.754, 0.6992], ["O", 0.0086, 0.6633, 0.2626], ["Be", 0.0163, 0.576, 0.1424], ["O", 0.0575, 0.052, 0.6209], ["Be", 0.8247, 0.4354, 0.4955], ["O", 0.4983, 0.481, 0.6244], ["Si", 0.6085, 0.3143, 0.1382], ["O", 0.9074, 0.4356, 0.6051], ["O", 0.8075, 0.122, 0.428], ["O", 0.3064, 0.687, 0.9729], ["O", 0.8375, 0.5345, 0.8104], ["O", 0.0087, 0.4436, 0.1814], ["O", 0.3396, 0.1117, 0.2189], ["Si", 0.9776, 0.7982, 0.2713], ["O", 0.425, 0.2276, 0.6517], ["Be", 0.9342, 0.4238, 0.0676], ["O", 0.5256, 0.6571, 0.0625], ["O", 0.7555, 0.8934, 0.89], ["O", 0.1367, 0.6223, 0.0872], ["Be", 0.2404, 0.618, 0.1738], ["O", 0.8843, 0.7256, 0.9351], ["Be", 0.3652, 0.7358, 0.8722], ["O", 0.1291, 0.029, 0.1848], ["Si", 0.2984, 0.2591, 0.7007], ["Be", 0.7733, 0.3361, 0.3239], ["O", 0.1192, 0.4265, 0.3833], ["O", 0.7348, 0.3317, 0.461], ["O", 0.339, 0.4859, 0.4512], ["O", 0.6261, 0.8542, 0.0989], ["O", 0.0334, 0.2487, 0.2636], ["O", 0.0278, 0.149, 0.8426], ["O", 0.3433, 0.5309, 0.1117], ["O", 0.2813, 0.9039, 0.0879], ["O", 0.1143, 0.0913, 0.4026], ["O", 0.3629, 0.6194, 0.7598], ["O", 0.0087, 0.246, 0.5484], ["O", 0.783, 0.2244, 0.2421], ["O", 0.714, 0.014, 0.2398], ["Si", 0.4596, 0.4412, 0.4904], ["Si", 0.0103, 0.2795, 0.8879], ["O", 0.5438, 0.2018, 0.1614], ["Si", 0.1767, 0.6577, 0.9623], ["Si", 0.3853, 0.0327, 0.3165], ["Si", 0.9288, 0.3153, 0.6469], ["O", 0.2149, 0.2053, 0.5958], ["O", 0.613, 0.1705, 0.5389], ["O", 0.9034, 0.9804, 0.7726], ["Si", 0.096, 0.6489, 0.6129], ["Si", 0.621, 0.9176, 0.2319], ["O", 0.2993, 0.8517, 0.8523], ["O", 0.6628, 0.7014, 0.9099], ["O", 0.1045, 0.772, 0.9281], ["O", 0.3398, 0.7254, 0.2031], ["O", 0.1788, 0.5427, 0.6289], ["O", 0.3908, 0.0431, 0.0195], ["O", 0.0785, 0.867, 0.3403], ["O", 0.4692, 0.3079, 0.4527], ["O", 0.1979, 0.1277, 0.0197], ["Be", 0.6887, 0.733, 0.627], ["Be", 0.1499, 0.971, 0.3285], ["O", 0.9517, 0.9497, 0.994], ["O", 0.9119, 0.3094, 0.9862], ["Si", 0.4819, 0.2006, 0.5238], ["O", 0.9325, 0.0536, 0.2384], ["Be", 0.9725, 0.816, 0.0001], ["O", 0.8093, 0.2441, 0.642], ["Be", 0.451, 0.1206, 0.1187], ["Be", 0.4757, 0.6044, 0.6886], ["Si", 0.4372, 0.6332, 0.1583], ["Be", 0.3008, 0.8482, 0.1986], ["O", 0.7225, 0.7791, 0.5182], ["O", 0.8878, 0.4133, 0.365], ["O", 0.3047, 0.3818, 0.2434], ["O", 0.1286, 0.3206, 0.9517], ["O", 0.7831, 0.7134, 0.7226], ["Be", 0.9928, 0.9727, 0.1345], ["O", 0.1191, 0.9568, 0.8069], ["Si", 0.0268, 0.0325, 0.7529], ["O", 0.4152, 0.0983, 0.4434], ["Si", 0.8108, 0.106, 0.2837], ["Si", 0.8528, 0.992, 0.9081], ["O", 0.1634, 0.5562, 0.8531]]}, "run_times": ["r²SCAN and HSE06 on the channel's crystal in our DFT code (4 atoms): 11 s on 16 vCPUs (Intel Xeon).", "melt, quench and vibrations of the glass with PET-MAD, 6 runs (125 atoms): 1,884 to 1,982 s each on 4 vCPUs (AMD EPYC).", "r²SCAN relaxation of the glass in our DFT code, 6 runs (125 atoms): 118 to 364 s each on 16 vCPUs (AMD EPYC).", "levels of the glass in our DFT code, once with HSE06 and twice with dielectric-dependent PBE0, 6 runs (125 atoms): 246 to 397 s each on 16 vCPUs (AMD EPYC, Intel Xeon).", "melt and quench of the insulator on the channel with PET-MAD, 10 runs (307 atoms): 826 to 3,410 s each on 16 vCPUs (AMD EPYC, Intel Xeon).", "r²SCAN relaxation of the stack in our DFT code, 10 runs (397 atoms): 290 to 1,645 s each on 16 vCPUs (AMD EPYC, Intel Xeon)."]}